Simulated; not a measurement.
{"formula": "RbCaMnI5", "space_group": "C2/c", "property": "electric field gradients and quadrupole couplings", "method": {"name": "r²SCAN+U+rVV10 (U = 1.7 eV on Mn)", "program": "dft", "known_error": "In our tests on 74 crystals, none a known magnet or with a U, 83 quadrupole couplings lay typically 10% from the measured ones, but small ones can be far off, and in four salts with nearly degenerate d orbitals Fe's Mössbauer splittings were mostly 1.6 to 3 times too large."}, "notes": ["The gradients are for atoms at rest. Vzz is the tensor's principal value of largest size. A coupling is the size of eQVzz/h, for the isotope's tabulated quadrupole moment Q (Stone, IAEA, INDC(NDS)-0833, 2021). A site's number counts its element's sites in the structure's order.", "Spin–orbit coupling is left out, which can move the gradients at and beside I. In our tests it moved some heavy elements' by next to nothing, and Bi's in Bi₂Se₃ by over half.", "The gradients are those of the magnetic state, whose order, uneven filling of the orbitals or slight distortion can give a site a gradient or an asymmetry that the structure's symmetry forbids. Where it makes a site's atoms differ, the largest is given. An NQR line leaves out the hyperfine field of that order, which would split it.", "The remaining notes are on the crystal's structure and ground state.", "In our tests on five chlorides and bromides, the gap in r²SCAN with a U was up to 1.5 eV too narrow.", "With spin–orbit coupling a gap in r²SCAN+U+rVV10 is usually too narrow, so it needn't be nearer the real one than the gap without.", "r²SCAN+U+rVV10 can choose the wrong magnetic order, or give one to a crystal that really has none."], "caution": "The crystal's structure or ground state is in some doubt; see the notes after the results.", "structure": {"cell": {"a": 10.158, "b": 13.486, "c": 10.994, "beta": 112.45}, "sites": [["Rb", "4e", 0, 0.3555, 0.25], ["Ca", "4a", 0, 0, 0], ["Mn", "4e", 0, 0.6831, 0.25], ["I", "4e", 0, 0.0898, 0.25], ["I", "8f", 0.1279, 0.2083, 0.619], ["I", "8f", 0.1833, 0.4292, 0.9513]], "relaxed_in": "r²SCAN+U+rVV10 (U = 1.7 eV on Mn)", "starting_structure": "a calculated one from the Alexandria database"}, "values": {"sites": {"Rb": {"Vzz_1e21_V_per_m2": 3.53, "asymmetry": 0.02, "isotope": "87Rb", "quadrupole_coupling_size_MHz": 11.4, "highest_NQR_line_MHz": 5.7}, "Ca": {"Vzz_1e21_V_per_m2": -2.17, "asymmetry": 0.25, "isotope": "43Ca", "quadrupole_coupling_size_MHz": 2.14, "highest_NQR_line_MHz": 0.456}, "Mn": {"Vzz_1e21_V_per_m2": -1.41, "asymmetry": 0.2, "isotope": "55Mn", "quadrupole_coupling_size_MHz": 11.2, "highest_NQR_line_MHz": 3.34}, "I1": {"Vzz_1e21_V_per_m2": 11.7, "asymmetry": 0.77, "Vzz_axis": "along c", "isotope": "127I", "quadrupole_coupling_size_MHz": 195, "highest_NQR_line_MHz": 53.6}, "I2": {"Vzz_1e21_V_per_m2": 22.0, "asymmetry": 0.39, "Vzz_axis": "towards a neighbouring Mn", "isotope": "127I", "quadrupole_coupling_size_MHz": 366, "highest_NQR_line_MHz": 107}, "I3": {"Vzz_1e21_V_per_m2": 22.6, "asymmetry": 0.25, "Vzz_axis": "towards a neighbouring Mn", "isotope": "127I", "quadrupole_coupling_size_MHz": 375, "highest_NQR_line_MHz": 111}}}, "ground_state": {"method": "r²SCAN+U+rVV10", "program": "dft", "energy_above_hull_meV_per_atom": 57, "magnetic_order": "antiferromagnetic", "kind_of_order_is_decided_in_this_method": false}, "notes_on_the_results": {"notes": ["By Löwdin's projections, I1's p orbital along the axis of Vzz holds 1.77 electrons, and the two across it 1.88 each on average; I2's p orbital along the axis of Vzz holds 1.76 electrons, and the two across it 1.90 each on average; I3's p orbital along the axis of Vzz holds 1.76 electrons, and the two across it 1.91 each on average. These counts move charge from anions to cations, so they compare only between sites with like neighbours, and to about 0.03 electron. In our tests an imbalance of under 0.2 electron followed the gradient poorly.", "The remaining notes are on the crystal's structure and ground state.", "The magnetic order is undecided, since the lowest states are too close to rank with confidence.", "The gap depends on the order: in r²SCAN+U+rVV10 and on the same k-points, another state, with a net moment of 5.0 μB per formula unit, has a gap that is 0.18 eV narrower.", "The ground state's band edges weren't searched for again with spin–orbit coupling, so its gap with that may be too wide."]}, "run_times": {"this_property": ["r²SCAN+U+rVV10 single point with electric field gradients (32 atoms, 48 k-points, spin-polarised): 2.4 min on 16 vCPUs (Intel Xeon).", "r²SCAN+U+rVV10 single point (32 atoms, 48 k-points, spin-polarised): 5.7 min on 16 vCPUs (Intel Xeon).", "Together these used 2.2 vCPU-hours."]}}